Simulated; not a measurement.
{"formula": "MgWO4", "space_group": "P2/c", "property": "the elastic constants, and the bulk, shear and Young's moduli", "method": {"name": "small strains, starting from the crystal as relaxed in SCAN", "program": "VASP 6.6.1", "run_in": "SCAN", "as_run": ["VASP strained the relaxed crystal, in SCAN."], "in_general": "The cell is strained slightly along each independent direction, its atoms are relaxed, and the elastic constants are read from the stresses, in the ground state's own method and magnetic order. The moduli are Hill's means for a dense polycrystal at 0 K. They say how a perfect crystal gives at first, and nothing of when it yields or breaks. Our DFT code, VASP or ABINIT gives the forces and stresses, and our own scripts fit the constants to them. Outside our DFT code they also relax the atoms, and they correct VASP's stress for its cutoff."}, "notes": ["VASP strained the relaxed crystal, in SCAN."], "structure": {"cell": {"a": 4.661, "b": 5.676, "c": 4.902, "beta": 90.42}, "sites": [["Mg", "2e", 0, 0.1715, 0.25], ["W", "2f", 0.5, 0.6841, 0.25], ["O", "4g", 0.2426, 0.1221, 0.5988], ["O", "4g", 0.2829, 0.3926, 0.0624]], "relaxed_in": "SCAN", "starting_structure": "a measured one from the Crystallography Open Database"}, "values": {"bulk_modulus_in_GPa": 154, "shear_modulus_in_GPa": 65, "Young's_modulus_in_GPa": 171}, "notes_on_the_results": {"notes": ["Elastic constants in GPa (atoms relaxed under strains of about 1%, x along a and y in the plane of a and b): C₁₁ = 231, C₁₂ = 104, C₁₃ = 109, C₂₂ = 234, C₂₃ = 97.4, C₃₃ = 312, C₄₄ = 74.1, C₅₅ = 97.1, C₆₆ = 42.5, C₁₅ = 10.5, C₂₅ = −4.5, C₃₅ = 24.8, C₄₆ = −29.1.", "A polycrystal, by Hill's mean: bulk modulus 154 GPa, shear modulus 65.2 GPa, Young's modulus 171 GPa, Poisson's ratio 0.31."]}, "run_times": {"this_calculation": ["The learned potential PET-OMat, finite-difference Hessian to precondition DFT's relaxation, 9 runs (12 atoms): 8 to 12 s each on 4 vCPUs (AMD EPYC), summing to 85 s.", "VASP, SCAN relaxation in a fixed cell for the elastic constants, 9 runs (12 atoms, 144 k-points): from 2.5 min (2 steps) to 11 min (6 steps) on 16 vCPUs, summing to 57 min.", "Together these used 15 vCPU-hours."]}}